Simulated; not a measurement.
{"material": "amorphous Si₅₇Y₂₇Zr₁₆ oxide", "nominal_atomic_percent": {"O": 65.1, "Si": 19.9, "Y": 9.42, "Zr": 5.58}, "how_its_cells_were_made": "The learned potential PET-MAD-S 1.6 cooled 6 melts of about 101 atoms (starting temperature 3600 to 4500 K) at 78 to 98 K/ps, with its pressure corrected to DFT's, to 45% of their starting temperature, and then to 300 K in a few ps. VASP, in r²SCAN+rVV10 without spin, then relaxed each glass's atoms and volume at 0 K. Springs kept the hot anions from pairing. So fast a quench leaves more disorder than a real glass has, and the composition may really crystallise or unmix.", "cell": "Number 3 of 6. One cell's values scatter about the glass's.", "atoms_in_the_cell": {"O": 64, "Si": 20, "Y": 8, "Zr": 6}, "structure": {"method": "A learned potential's quench, last relaxed in r²SCAN+rVV10 by our DFT code.", "cubic_cell_side_angstrom": 10.975, "positions_angstrom": {"O": [[7.51, 0.75, 7.6], [1.34, 2.5, 4.03], [10.41, 10.0, 1.05], [1.53, 0.6, 2.3], [7.44, 2.76, 5.75], [6.33, 10.87, 5.31], [10.76, 1.43, 0.54], [7.86, 4.42, 3.93], [3.4, 9.2, 4.78], [4.23, 3.8, 0.41], [5.77, 10.92, 9.34], [10.1, 0.86, 3.07], [8.33, 6.89, 7.51], [4.86, 1.57, 7.37], [2.69, 6.98, 10.9], [5.64, 5.92, 4.18], [2.32, 8.59, 2.01], [1.33, 7.28, 6.28], [6.3, 7.64, 8.83], [6.24, 5.85, 6.67], [8.79, 7.31, 2.78], [3.53, 2.3, 2.57], [0.22, 8.5, 3.66], [3.73, 6.27, 5.97], [9.19, 0.94, 5.74], [8.61, 2.23, 10.34], [3.15, 8.01, 8.57], [7.27, 7.72, 0.5], [7.24, 10.66, 0.8], [7.85, 4.85, 9.4], [9.59, 3.34, 1.97], [4.78, 3.83, 5.68], [9.64, 6.96, 5.23], [4.59, 8.79, 0.44], [8.22, 9.19, 9.62], [1.6, 4.8, 5.32], [8.72, 9.32, 4.28], [0.82, 9.13, 8.29], [5.58, 1.67, 1.07], [10.42, 0.44, 8.54], [6.47, 2.63, 8.97], [10.45, 5.27, 7.22], [10.14, 3.59, 4.97], [6.63, 8.46, 6.22], [5.41, 10.59, 2.78], [9.15, 6.14, 0.45], [1.04, 10.92, 6.41], [2.19, 9.5, 10.52], [10.24, 7.19, 9.29], [9.81, 9.35, 6.87], [10.84, 3.98, 10.51], [2.32, 6.79, 3.85], [1.02, 2.61, 6.58], [2.96, 10.7, 8.31], [7.26, 1.43, 3.03], [0.55, 6.54, 1.94], [5.57, 3.63, 2.84], [3.3, 1.06, 5.26], [6.88, 5.67, 1.86], [1.64, 5.72, 8.99], [4.29, 5.67, 9.01], [8.91, 3.01, 7.83], [1.24, 3.22, 1.52], [2.59, 2.78, 8.6]], "Si": [[2.33, 9.37, 8.9], [10.7, 3.04, 0.84], [9.62, 8.0, 3.98], [10.96, 10.34, 7.51], [8.07, 6.71, 1.49], [1.93, 2.22, 2.56], [6.51, 4.9, 3.21], [3.02, 6.55, 9.29], [4.72, 2.92, 1.62], [8.36, 1.9, 6.74], [6.41, 0.54, 1.93], [2.22, 6.31, 5.37], [10.91, 0.33, 1.78], [1.34, 7.56, 2.83], [3.02, 8.5, 0.53], [5.03, 5.38, 5.63], [0.77, 3.43, 5.22], [6.74, 7.29, 7.32], [6.07, 1.12, 8.33], [8.02, 3.26, 9.3]], "Y": [[5.34, 9.11, 4.32], [8.63, 4.98, 6.02], [1.91, 10.49, 4.44], [5.34, 1.87, 4.88], [0.61, 3.81, 8.4], [4.43, 3.63, 9.29], [9.22, 0.05, 10.37], [0.36, 6.14, 10.89]], "Zr": [[10.59, 7.28, 7.25], [8.03, 10.11, 5.92], [6.32, 9.3, 10.43], [2.69, 1.31, 7.15], [8.3, 6.97, 9.68], [8.93, 2.42, 3.62]]}}, "density": {"method": "The volume that VASP's r²SCAN+rVV10 gave after the learned potential's quench.", "known_error": "It was 4% from the measured density (root mean square) in 45 oxide glasses and dense films.", "g_per_cm3": 3.57}, "thermal_conductivity": {"method": "Calculated by the harmonic theory of Allen and Feldman, in r²SCAN+rVV10 without spin, by our plane-wave PAW DFT code. That relaxed the cell's atoms again at its volume, to 0.003 eV/Å, and found its force constants by perturbation theory, at 500 eV and Γ. They were interpolated to 4×4×4 wavevectors, with the long-ranged forces of the Born charges. A mode's diffusivity sums its couplings to the others by the heat flux, and we gave that sum's delta function a Gaussian's standard deviation of 1.3 meV, which is four spacings of the lower half of the modes. The modes have Bose–Einstein statistics, and the structure is frozen at every temperature. Anharmonicity, the long free paths of sound waves, any electrons' heat and a film's interfaces are left out.", "known_error": "It usually reads low, and it failed its check on films. For about 55 bulk oxide glasses at room temperature, it gave a median 0.8 of the measured value, and 0.65 to 1.1 for eight in ten. About a quarter of those were measured as diffusivities, which we multiplied by our own heat capacities. For 19 oxide and nitride films the median was 0.8 too, but that range was 0.5 to 1.6, and it predicted the changes between one laboratory's films no better than assuming none. In–Zn and In–Ga–Zn oxides read 0.45 to 0.75, and no oxide of Hf or Zr could be checked. Other temperatures are nearly unchecked, and the cold values can be much lower still, as Si₃N₄'s was at 100 K.", "at_300_k_w_per_m_k": 0.738, "along_x_y_and_z_at_300_k_w_per_m_k": [0.791, 0.687, 0.735], "by_temperature_w_per_m_k": {"100 K": 0.394, "150 K": 0.53, "200 K": 0.623, "250 K": 0.689, "300 K": 0.738, "400 K": 0.804, "500 K": 0.844, "600 K": 0.871}}, "dielectric_response": {"method": "Perturbation theory in r²SCAN+rVV10 by our DFT code, on a shifted 2×2×2 mesh, with the ions' part from the harmonic modes at Γ. One soft mode can dominate that part in a cell.", "known_error": "These weren't themselves checked against measurements. In 356 oxide cells both constants were a median 2% above those of a method in VASP, whose static constant erred by about 25% against measured oxides. That one was 1.6 to 1.8 times too high for five of nine films with much La or Zr, and only 0.4 to 0.6 of the four highest measured constants, those of Nb₂O₅, SrTa₂O₆, LaLuO₃ and a bismuth borate.", "electronic_dielectric_constant": 2.98, "static_dielectric_constant": 9.6, "mean_born_charges_e": {"O": -1.94, "Si": 3.37, "Y": 3.64, "Zr": 4.67}}, "run_times": ["r²SCAN+rVV10 relaxation, perturbation theory with a field and Allen–Feldman sums in our DFT code (98 atoms): 489 s on 16 vCPUs (AMD EPYC)."]}